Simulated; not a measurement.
{"formula": "GeO", "space_group": "Pca2_1", "property": "self-trapping of a carrier as a small polaron", "of": {"carrier": "electron"}, "method": {"name": "r²SCAN+rVV10 supercell at one k-point, searched from several distortions in PBEsol, with the carrier's self-interaction avoided by taking its energy from an orbital of the distorted, neutral cell and its forces from a run with a twentieth of it, and corrected for the cell's size", "program": "VASP 6.6.1, with our DFT code for the permittivities, and pydefect 0.10.1 for the correction", "known_error": "In 34 cases in oxides and halides, of which only three were free holes, it agreed with measurement on whether a carrier traps itself."}, "notes": ["A starting distortion around a single atom was calculated for Ge, and for no other element.", "The remaining notes are on the crystal's structure and ground state.", "The gap in r²SCAN+rVV10 is typically 20 to 30% too narrow, by our tests."], "values": {"trapping_energy_eV": 0.0}, "structure": {"cell": {"a": 5.054, "b": 5.268, "c": 4.739}, "sites": [["Ge", "4a", 0.0372, 0.22, 0], ["O", "4a", 0.1232, 0.0951, 0.369]], "relaxed_in": "r²SCAN+rVV10", "starting_structure": "a guess, made by putting other elements into another crystal's structure, and relaxing or resizing it with learned potentials"}, "ground_state": {"method": "r²SCAN+rVV10", "program": "our DFT code", "energy_above_hull_meV_per_atom": 170, "magnetic_order": "none"}, "notes_on_the_results": {"notes": ["The supercell has 64 atoms, and its images lie 10.5 Å apart. In that cell, at one mean-value k-point, away from Γ, VASP relaxed three starting distortions with PBEsol, in which none bound the electron, and then the likeliest of them with r²SCAN+rVV10. In r²SCAN+rVV10, at that k-point, the undistorted cell's lowest empty orbital is 70% on Ge and 30% on O, counting only what lies within spheres about the atoms, which would miss much of it if it is s-like.", "No self-trapped electron was found. Held on a pair of Ge that were 3.21 Å apart, it costs 0.01 eV more than a free electron at the conduction-band bottom, and is on the verge of spreading out. So the trapping energy is given as 0, though that cost is within this method's error. A large polaron, wider than the cell, isn't ruled out."]}, "run_times": {"this_property": ["Our DFT code, r²SCAN single point, 2 runs (8 atoms): 8 s (96 k-points) and 16 s (300 k-points) on 4 vCPUs (AMD EPYC).", "Our DFT code, r²SCAN single point with band energies, 2 runs (8 atoms, 96 k-points): 10 s (bands at 21 k-points) and 19 s (bands at 114 k-points) on 4 vCPUs (AMD EPYC).", "Our DFT code, r²SCAN DFPT Γ-point phonons, permittivity and Born charges with their ground state (8 atoms, 108 k-points, further k-points of its own for the field's response): 20 s on 16 vCPUs (AMD EPYC).", "pydefect, finite-size charge corrections: 4 s on 4 vCPUs (AMD EPYC)."]}}